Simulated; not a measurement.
{"formula": "MnNbO4", "space_group": "C2/m", "property": "lattice thermal conductivity", "of": {"temperature_K": 300}, "method": {"name": "the phonons' Boltzmann equation with three-phonon, four-phonon and isotope scattering but none by spins, and wave-like tunnelling between branches, on forces from r²SCAN+U", "program": "The DFT code, phono3py 4.13 and FourPhonon 1.3, with our own scripts for the force constants", "known_error": "In our test of r²SCAN near 300 K on 44 crystals that are bonded in three dimensions, it lay typically 13% above single crystals' measured values and 50% above polycrystals', and one in ten was off by a factor of 2. None of those was a metal or a magnet, or held hydrogen."}, "notes": ["The crystal is taken as perfectly ordered, and any mixing of its elements on one kind of site, as in a solid solution, would usually lower the conductivity, and greatly if their masses differ widely.", "The conductivity is a mean over directions, for the perfect lattice as it is at 0 K, whether or not that survives to this temperature.", "The force constants were fitted to the forces in 58 randomly displaced supercells, with Born charges found by perturbation theory with PBEsol+U, on the crystal as relaxed in that, with a U of 3.9 eV on Mn.", "The forces are those of the antiferromagnetic state that was calculated, at 0 K. Heat that the spins carry is left out, and so is their scattering of phonons. That scattering would lower the lattice's part, above all where the spins are disordered. In our test at 300 K, MnF₂, MnO and MnTe, and NiO and Fe₂O₃ with a U, came out at 0.7 to 1.4 times their measured conductivities, but Cr₂O₃ at 3.4 times.", "The strongest bonds set the cubic forces' share, which says little of a loosely held atom.", "The carriers' medians are weighted by the heat that each mode carries, and that of the free path needn't be the product of the other two. These medians follow whichever modes still carry the heat, so more scattering can raise them.", "The carriers' speed along a direction is only its part that way, and the figures that name no direction are of the mean.", "Branches are counted from the lowest at each wavevector.", "The phonons' mesh has 910 wavevectors, and a listed mode's share of the heat is that of all its equivalent wavevectors together. The modes nearest Γ also stand for the longer waves that the mesh misses, so their shares, and those of the lowest frequencies, depend on the mesh.", "Tunnelling between branches is in the conductivity, and is left out of the shares of the heat and of the medians.", "The heat capacity and the diffusivity too are the vibrations' alone.", "Wavevectors q are in the reciprocal axes of the conventional cell.", "The remaining notes are on the crystal's structure and ground state.", "In our tests on oxides, the gap in r²SCAN with a U missed measured ones by 0.5 eV on average, and was about as often too wide as too narrow.", "r²SCAN+U can choose the wrong magnetic order, or give one to a crystal that really has none."], "caution": "The crystal's structure or ground state is in some doubt; see the notes after the results.", "structure": {"cell": {"a": 12.058, "b": 3.858, "c": 6.93, "beta": 106.65}, "sites": [["Mn", "4i", 0.2007, 0, 0.3075], ["Nb", "4i", 0.105, 0, 0.7319], ["O", "4i", 0.0584, 0, 0.3711], ["O", "4i", 0.1314, 0, 0.9955], ["O", "4i", 0.266, 0, 0.6647], ["O", "4i", 0.36, 0, 0.2982]], "relaxed_in": "r²SCAN+U (U = 1.7 eV on Mn)", "starting_structure": "a calculated one from the Alexandria database"}, "values": {"conductivity_W_per_m_K": 7.7, "conductivity_by_axis_W_per_m_K": {"a": 8.7, "b": 9.9, "c": 4.7}, "principal_conductivities_W_per_m_K": [4.5, 8.7, 9.9], "isotopically_pure_conductivity_W_per_m_K": 7.7, "conductivity_in_100_nm_grains_W_per_m_K": 5.2, "conductivity_by_axis_within_one_100_nm_grain_W_per_m_K": {"a": 5.5, "b": 6.9, "c": 3.2}, "frequency_below_which_heat_is_carried_in_100_nm_grains_cm-1": {"50%": 98, "90%": 306}, "percent_of_heat_by_the_lowest_three_branches_in_100_nm_grains": 60, "lattice_thermal_diffusivity_mm2_per_s": 3.2, "isochoric_heat_capacity_MJ_per_m3_K": 2.43, "heat_carriers": {"median_free_path_nm": 35, "median_speed_km_per_s": 3.0, "median_lifetime_ps": 9.9, "percent_of_heat_capacity_that_carries_half_the_heat": 1.1}, "heat_carriers_along_the_best_direction": {"median_speed_km_per_s": 2.7, "median_lifetime_ps": 7.2, "percent_of_heat_capacity_that_carries_half_the_heat": 0.94}, "heat_carriers_along_the_worst_direction": {"median_speed_km_per_s": 2.0, "median_lifetime_ps": 10, "percent_of_heat_capacity_that_carries_half_the_heat": 0.47}, "frequency_below_which_heat_is_carried_cm-1": {"50%": 68, "90%": 273}, "percent_of_heat_by_frequency_cm-1": {"0 to 50": 34, "50 to 100": 32, "100 to 150": 13, "150 to 200": 5, "200 to 250": 4, "250 to 300": 5, "300 to 350": 3, "over 350": 4}, "percent_of_heat_by_branch": {"1": 32, "2": 23, "3": 18, "4": 4, "5": 2, "6": 2, "7 to 36": 19}, "modes_that_carry_the_most_heat": [{"branch": 1, "at": "q = (1/5, 0, 0)", "equivalent_wavevectors": 2, "frequency_cm-1": 17, "speed_km_per_s": 3.0, "lifetime_ps": 370, "percent_of_heat": 4.0}, {"branch": 2, "at": "q = (0, 1/13, 0)", "equivalent_wavevectors": 2, "frequency_cm-1": 22, "speed_km_per_s": 3.5, "lifetime_ps": 160, "percent_of_heat": 3.2}, {"branch": 3, "at": "q = (1/5, 0, 0)", "equivalent_wavevectors": 2, "frequency_cm-1": 40, "speed_km_per_s": 7.0, "lifetime_ps": 34, "percent_of_heat": 2.1}, {"branch": 1, "at": "q = (0, 1/13, 0)", "equivalent_wavevectors": 2, "frequency_cm-1": 17, "speed_km_per_s": 2.7, "lifetime_ps": 180, "percent_of_heat": 2.0}, {"branch": 1, "at": "q = (1/5, 0, −1/7)", "equivalent_wavevectors": 2, "frequency_cm-1": 24, "speed_km_per_s": 3.0, "lifetime_ps": 130, "percent_of_heat": 1.7}, {"branch": 2, "at": "q = (0, 0, 1/7)", "equivalent_wavevectors": 2, "frequency_cm-1": 20, "speed_km_per_s": 2.7, "lifetime_ps": 140, "percent_of_heat": 1.6}, {"branch": 3, "at": "q = (1/5, 1/13, 0)", "equivalent_wavevectors": 4, "frequency_cm-1": 62, "speed_km_per_s": 7.0, "lifetime_ps": 13, "percent_of_heat": 1.6}, {"branch": 1, "at": "q = (0, 1/13, 1/7)", "equivalent_wavevectors": 4, "frequency_cm-1": 28, "speed_km_per_s": 3.1, "lifetime_ps": 58, "percent_of_heat": 1.5}], "heat_capacity_weighted_anharmonic_linewidth_percent_of_frequency": 2.0, "cubic_forces_at_classical_thermal_displacements_percent_of_harmonic": 15, "four_phonon_percent_of_heat_carrying_phonons_scattering": 5, "tunnelling_percent_of_conductivity": 6}, "ground_state": {"method": "r²SCAN+U", "program": "dft", "energy_above_hull_meV_per_atom": 27, "magnetic_order": "antiferromagnetic"}, "notes_on_the_results": {"notes": ["The direction of the lowest principal value lies 5° from the normal to a and b.", "The conductivity would be 5% higher without four-phonon scattering, and unchanged in the relaxation-time approximation.", "Our own correction for the longest sound waves, which phono3py's mesh samples poorly, gives 12% of the conductivity.", "The grains' walls are taken to scatter every phonon. The conductivity in grains includes 0.46 W/(m K) of tunnelling, which was calculated again with the walls' scattering added to the modes' widths. The values by axis within one grain include tunnelling.", "Tunnelling isn't calculated again for the mean values without four-phonon scattering and with one isotope of each element, but is held at 0.45 W/(m K).", "By the fitted force constants, the lowest optical mode at Γ is 97 cm⁻¹, moving the atoms mostly along b, with 69% of its kinetic energy on Nb, 16% on O and 15% on Mn; and the lowest mode of the waves that double the cell, at q = (0, 0, 1/2), is 45 cm⁻¹, moving the atoms mostly along a, with 47% of its kinetic energy on Nb, 27% on Mn and 26% on O. A mode can be low because its atoms are heavy, so these shares needn't show which atom is held most loosely.", "A separate calculation of its harmonic spectrum, by frozen waves, found no imaginary mode at its own wavevectors.", "The remaining notes are on the crystal's structure and ground state.", "Another structure of this formula, one built by analogy in space group Cmmm, lies 7 meV per atom below the crystal."]}, "run_times": {"this_property": ["Drawing of randomly displaced supercells: 1 s on 4 vCPUs (AMD EPYC).", "r²SCAN+U single point, 62 runs (spin-polarised): from 32 s (72 atoms, 2×2×2 k-mesh) to 3.7 min (120 atoms, 18 k-points) on 16 vCPUs (AMD EPYC), summing to 77 min.", "PBEsol+U single point, 4 runs (24 atoms, spin-polarised): from 10 s (24 k-points, light settings) to 14 s (36 k-points) on 4 vCPUs (AMD EPYC), summing to 48 s.", "PBEsol+U single point, 2 runs (24 atoms, spin-polarised): 13 s (120 k-points) and 16 s (160 k-points) on 16 vCPUs (AMD EPYC).", "PBEsol+U search for the lowest filling of the orbitals, 2 runs (24 atoms, 10 k-points, spin-polarised, light settings): 8 to 11 s each on 4 vCPUs (AMD EPYC).", "PBEsol+U relaxation (24 atoms, 81 k-points, spin-polarised, 6 steps): 23 s on 16 vCPUs (AMD EPYC).", "PBEsol+U single point with band energies, 2 runs (24 atoms, 120 k-points, spin-polarised): 18 s (bands at 35 k-points) and 33 s (bands at 132 k-points) on 16 vCPUs (AMD EPYC).", "PBEsol+U DFPT permittivity and Born charges with their ground state (24 atoms, 80 k-points, further k-points of its own for the field's response, spin-polarised): 2.4 min on 16 vCPUs (AMD EPYC).", "phono3py and FourPhonon, phonon Boltzmann transport with three-phonon scattering and randomly sampled four-phonon processes, after a fit of force constants to given forces (12 atoms, 910 three-phonon q-points): 11 min on 16 vCPUs (AMD EPYC).", "Together these used 25 vCPU-hours."]}}